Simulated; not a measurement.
{"formula": "Cd5TeS4", "space_group": "R3m", "property": "lattice thermal conductivity", "of": {"temperature_K": 600}, "method": {"name": "the phonons' Boltzmann equation with three-phonon, four-phonon and isotope scattering, and wave-like tunnelling between branches, on forces from r²SCAN+rVV10", "program": "The DFT code, phono3py 4.13 and FourPhonon 1.3, with our own scripts for the force constants", "known_error": "In our tests near 300 K, some in PBEsol, crystals that were too anharmonic for this method or had imaginary modes came out at 0.3 to 4 times the measured value."}, "notes": ["Te and S are ordered here on sites with like surroundings, over which a real sample may mix them at random. The conductivity is the ordered model's. Scattering by disorder is left out, so the disordered alloy's may be several times lower, above all where it mixes unlike masses.", "An element's sites are numbered in the order in which the structure lists them.", "Wavevectors q are in the reciprocal axes of the conventional cell.", "The values leave out spin–orbit coupling.", "The remaining notes are on the crystal's structure and ground state.", "With spin–orbit coupling a gap in r²SCAN+rVV10 is usually too narrow, so it needn't be nearer the real one than the gap without."], "caution": "Some of these results are doubtful; see the notes after them.", "values": {"conductivity_W_per_m_K": null}, "structure": {"cell": {"a": 4.226, "c": 51.896}, "sites": [["Cd", "3a", 0, 0, 0], ["Cd", "3a", 0, 0, 0.1909], ["Cd", "3a", 0, 0, 0.3966], ["Cd", "3a", 0, 0, 0.5883], ["Cd", "3a", 0, 0, 0.7938], ["Te", "3a", 0, 0, 0.6425], ["S", "3a", 0, 0, 0.0485], ["S", "3a", 0, 0, 0.2399], ["S", "3a", 0, 0, 0.4456], ["S", "3a", 0, 0, 0.8427]], "relaxed_in": "r²SCAN+rVV10", "starting_structure": "a calculated one from the Alexandria database"}, "ground_state": {"method": "r²SCAN+rVV10", "program": "dft", "energy_above_hull_meV_per_atom": 33, "magnetic_order": "none"}, "notes_on_the_results": {"notes": ["The conductivity isn't settled, since in displacements as large as thermal motion's at 600 K the cubic forces are 34.8% of the harmonic ones, and we trust force constants of the lattice at rest only up to 30%. Its phonons' widths are on average 4.5% of their frequencies. The fitted force constants give no imaginary phonon.", "The solution itself came to 1.44 W/(m K), as a mean over directions. That and the figures below may be far off, and count as no values. In our tests, crystals that were too anharmonic mostly came out at 0.4 to 0.9 times their measured conductivities, but CuI at 4 times. The force constants were fitted to the forces in 142 randomly displaced supercells, without the long-range forces of Born charges, for which the crystal's gap in r²SCAN+rVV10 is too narrow.", "By direction, the solution came to 1.71 W/(m K) in the plane of a and b, and 0.90 along c.", "The heat capacity is 1.52 MJ/(m³ K). In displacements as large as classical thermal motion's, the cubic forces are 35% of the harmonic ones. The strongest bonds set that figure, which says little of a loosely held atom. Over all the modes, most of which carry little heat, the phonons' widths are on average 4.5% of their frequencies, and would be 2.0% without four-phonon scattering. Four-phonon collisions make 46% of the scattering of those that carry the heat.", "Half of the heat is carried by phonons below 41 cm⁻¹, and nine tenths below 99, in a spectrum that reaches 297 and whose widest gap runs from 177 to 224. Half is carried by free paths of over 10 nm, in modes that hold 2.8% of the heat capacity. Half is carried by phonons that are faster than 1.5 km/s, and half by those that live longer than 6.7 ps. These medians follow whichever modes still carry the heat, so more scattering can raise them.", "By frequency, in steps of 20 cm⁻¹ from zero, the shares of the heat are 17, 32, 26, 10, 6 and 5%, with 4% above 120. By branch, counted from the lowest at each wavevector, the first 6 carry 14, 15, 5, 7, 8 and 4%, and the other 24 together 47%.", "These are the 8 modes with the largest shares of the heat on this mesh of 867 wavevectors, each with its number of equivalent wavevectors, its frequency, speed and lifetime, and their joint share: branch 2 at q = (1/17, 0, 0), ×6, 10 cm⁻¹, 1.9 km/s, 72 ps, 3.3%; branch 1 at q = (1/17, 0, 0), ×6, 8 cm⁻¹, 1.8 km/s, 77 ps, 3.1%; branch 4 at q = (1/17, 0, 0), ×6, 21 cm⁻¹, 3.4 km/s, 16 ps, 2.4%; branch 2 at q = (0, 1/17, 1), ×6, 17 cm⁻¹, 1.9 km/s, 36 ps, 1.8%; branch 5 at q = (0, 0, 1), a wave that triples the cell, ×2, 27 cm⁻¹, 4.1 km/s, 17 ps, 1.8%; branch 2 at q = (1/17, 0, 1), ×6, 16 cm⁻¹, 2.1 km/s, 27 ps, 1.6%; branch 7 at q = (1/17, 0, 1), ×6, 33 cm⁻¹, 2.6 km/s, 15 ps, 1.4%; branch 7 at q = (0, 1/17, 1), ×6, 35 cm⁻¹, 3.2 km/s, 8.3 ps, 1.2%. The modes nearest Γ also stand for the longer waves that the mesh misses, so their shares, and those of the lowest frequencies, depend on the mesh. The four-phonon rates are sampled at random, so the lifetime and share of a mode that is scattered mostly that way can be far off.", "It would be 108% higher without four-phonon scattering, 1% higher with one isotope of each element, and 3% lower by relaxation times, which treat every collision as resisting the flow. The rise without four-phonon scattering is more than those collisions' share suggests, partly since it rests on modes with little other scattering, which are sampled coarsely. Tunnelling between modes gives 10% of it, or 0.14 W/(m K), which is left out of the shares of the heat above. Our own correction for the longest sound waves, which phono3py's mesh samples poorly, gives 7% of the conductivity. In grains of 100 nm, whose walls scatter every phonon, it is 1.21 W/(m K), or 84% as much. That includes 0.14 W/(m K) of tunnelling, which was calculated again with the walls' scattering added to the modes' widths. Of the heat in those grains, tunnelling aside, half is carried below 46 cm⁻¹ and nine tenths below 104, and the lowest three branches carry 29%. With tunnelling, the conductivity within such a grain is 1.46 W/(m K) along a, 1.46 along b and 0.72 along c. Tunnelling isn't calculated again for the mean values without four-phonon scattering and with one isotope of each element, but is held at 0.14 W/(m K).", "By the fitted force constants, the lowest optical mode at Γ is 20 cm⁻¹, moving the atoms mostly perpendicular to c, with 64% of its kinetic energy on Cd (28% on Cd1 and 18% on Cd4) and 28% on Te; and the lowest mode of the waves that double the cell, at q = (0, 0, 3/2), is 12 cm⁻¹, moving the atoms mostly perpendicular to c, with 65% of its kinetic energy on Cd (23% on Cd1 and 19% on Cd3), 23% on Te and 12% on S. Under 40 cm⁻¹ the fit can be off by tens of cm⁻¹, and can hide a weak instability. A mode can be low because its atoms are heavy, so these shares needn't show which atom is held most loosely.", "At 600 K its phonons are strongly damped. Heat then also shifts their frequencies, which is left out, and can change the value by a third or more.", "A separate calculation of its harmonic spectrum, by frozen waves, found no imaginary mode at its own wavevectors.", "The remaining notes are on the crystal's structure and ground state.", "Another structure of this formula, one from the Materials Project in space group I-4m2, lies 10 meV per atom below the crystal.", "In r²SCAN+rVV10, a gap as narrow as this crystal's is often half the real one, or less."]}, "run_times": {"this_property": ["Drawing of randomly displaced supercells: 2 s on 4 vCPUs (AMD EPYC).", "r²SCAN+rVV10 single point, 146 runs: from 25 s (40 atoms, 18 k-points) to 72 s (50 atoms, 24 k-points) on 16 vCPUs (AMD EPYC), summing to 1.7 h.", "phono3py and FourPhonon, phonon Boltzmann transport with three-phonon scattering and randomly sampled four-phonon processes, after a fit of force constants to given forces (10 atoms, 867 three-phonon q-points): 2.8 min on 16 vCPUs (AMD EPYC).", "Together these used 28 vCPU-hours."]}}